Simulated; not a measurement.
{"formula": "Y4BCl5", "space_group": "C2/m", "property": "optical response and colour of a metal", "method": {"name": "r²SCAN+rVV10", "program": "dft", "known_error": "In our tests on 21 metals, its reflectance near 633 nm missed the measured one by 4 percentage points in the median, but by 19 to 28 in copper, TiN and AuAl₂, and in an earlier test by 38 in VN."}, "notes": ["The spectrum is that of independent particles, without local fields or spin–orbit coupling. The free electrons' damping isn't calculated, but taken as 0.1 eV. The transitions between bands are smeared by 0.1 eV, and their lifetimes, which would smooth peaks and dips, are left out.", "A reflectance is a flat surface's at normal incidence, and the colour is that of its mirror reflection in daylight. They and ε are means over polarisations. The film is free-standing and has that mean ε, and the sunlight is AM1.5G. The sphere is far smaller than the wavelength, and a value for a range is a mean over photon energy.", "The lowest plasmon is taken as the first energy at which ε₁ rises through zero with an ε₂ under 2, or under 5 if that zero is sharp. The strongest peak of energy loss can lie far higher."], "structure": {"cell": {"a": 16.946, "b": 3.802, "c": 7.719, "beta": 104.39}, "sites": [["Y", "4i", 0.1505, 0, 0.0861], ["Y", "4i", 0.5007, 0, 0.221], ["B", "2a", 0, 0, 0], ["Cl", "2c", 0, 0, 0.5], ["Cl", "4i", 0.3284, 0, 0.1618], ["Cl", "4i", 0.3305, 0, 0.6555]], "relaxed_in": "r²SCAN+rVV10", "starting_structure": "a calculated one from the Open Quantum Materials Database"}, "values": {"unscreened_plasma_energy_of_free_electrons_eV": 2.33, "least_unscreened_plasma_energy_over_polarisations_eV": 0.97, "polarisation_of_plasmon_and_onset": "in the direction in which the crystal conducts best", "lowest_plasmon_eV": 1.49, "interband_onset_eV": 0.32, "width_of_clear_window_above_plasmon_eV": 0.0, "reflectance_percent": {"450 nm": 20, "550 nm": 26, "633 nm": 26, "650 nm": 26}, "permittivity_at_633_nm": {"ε1": 5.9, "ε2": 6.0}, "interband_ε2": {"0.5 eV": 8.1, "0.75 eV": 0.88, "1 eV": 0.49, "1.25 eV": 1.0, "1.5 eV": 2.5, "2 eV": 6.3, "3 eV": 3.0, "5 eV": 2.5}, "colour_CIELAB": {"L*": 58, "a*": -4, "b*": 9, "C*": 10}, "sunlight_absorbed_by_an_opaque_piece_percent": 71, "daylight_through_a_10_nm_film_percent": 55, "width_of_hyperbolic_range_eV": 0.67, "absorption_of_a_small_sphere_in_water_um2_per_um3": {"400 to 700 nm": 18, "700 to 1350 nm": 11}, "mean_interband_ε2_from_800_to_2500_nm": 1.8}, "ground_state": {"method": "r²SCAN+rVV10", "program": "dft", "energy_above_hull_meV_per_atom": 10, "magnetic_order": "none"}, "notes_on_the_results": {"notes": ["The free electrons' plasma energy is 2.33 eV (3.7 along b, 1.3 at 31° from a and 1.0 at 45° from c). The plasmon is given for light polarised in the direction in which the crystal conducts best. With the transitions between bands, the lowest plasmon lies at 1.49 eV, where that polarisation's ε₁ rises through zero and ε₂, with the free electrons' part, is 1.9.", "Up to 8 eV, the mean ε₂ of the transitions between bands has local peaks of 9.7 at 0.4 eV, 6.2 at 2.1 eV, 3.3 at 4.0 eV and 3.2 at 5.4 eV. For light polarised in the direction in which the crystal conducts best, the ε₂ of the transitions between bands first reaches 1 at 0.32 eV. It is over 1 at the plasmon, so no clear window, in which it would stay under 1, opens there.", "At 633 nm, by axis, ε is 2.0 + 2.3i along b, 6.0 + 10i at 13° from a and 9.8 + 5.7i at 27° from c. Depending on the polarisation, the reflectance runs from 12 to 37%, a contrast of 25 points.", "Between 0.5 and 5 eV, a small sphere of it in water absorbs with its most prominent peak at 1.18 eV, where its cross-section for each volume is 25 μm² per μm³ and ε is −3.5 + 1.8i for the polarisation that absorbs most. The sphere's plasmon needs ε₁ near −3.5 and a small ε₂.", "From 0.64 eV to 1.31 eV the crystal is hyperbolic: ε₁ is negative for one polarisation and positive for another, and in both larger in size than ε₂. The loss matters least at 0.84 eV, where ε is −14 + 2.3i along b and 4.7 + 0.47i at 27° from c. Its lower end is set by the positive ε₁, and just beyond it ε is 2.0 + 2.0i nearly perpendicular to the ab plane. Its upper end is set by the negative ε₁, and just beyond it ε is −1.7 + 1.8i along b."]}, "run_times": {"this_property": ["r²SCAN+rVV10 single point with independent-particle optics (10 atoms, 288 k-points, 144-point k-mesh for the optics, 130 bands, k·p interpolation between the k-points): 57 s on 16 vCPUs (Intel Xeon)."]}}